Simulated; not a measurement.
{"formula": "Ba4BiScTi4O15", "space_group": "Cmmm", "property": "electric field gradients and quadrupole couplings", "method": {"name": "r²SCAN", "program": "dft", "known_error": "In our tests on 74 crystals, 83 quadrupole couplings of various elements lay typically 10% from the measured ones, and within 25% four times in five, though small ones can be far off."}, "notes": ["The gradients are for atoms at rest. Vzz is the tensor's principal value of largest size. A coupling is the size of eQVzz/h, for the isotope's tabulated quadrupole moment Q (Stone, IAEA, INDC(NDS)-0833, 2021, and for Bi arXiv:2503.19488). A site's number counts its element's sites in the structure's order. The gradients are calculated with harder PAW data than usual, which can change the gradients at elements other than Bi by about a tenth.", "Spin–orbit coupling is left out, which can move the gradients at and beside Bi. In our tests it moved some heavy elements' by next to nothing, and Bi's in Bi₂Se₃ by over half.", "The remaining notes are on the crystal's structure and ground state.", "With spin–orbit coupling a gap in r²SCAN is usually too narrow, so it needn't be nearer the real one than the gap without."], "values": {"sites": {"Ba1": {"Vzz_1e21_V_per_m2": 1.15, "asymmetry": 0.18, "isotope": "137Ba", "quadrupole_coupling_size_MHz": 6.59, "highest_NQR_line_MHz": 3.31}, "Ba2": {"Vzz_1e21_V_per_m2": 2.83, "asymmetry": 0.25, "isotope": "137Ba", "quadrupole_coupling_size_MHz": 16.1, "highest_NQR_line_MHz": 8.16}, "Bi": {"Vzz_1e21_V_per_m2": -4.39, "asymmetry": 0.22, "Vzz_axis": "along a (towards a neighbouring O)", "isotope": "209Bi", "quadrupole_coupling_size_MHz": 44.8, "highest_NQR_line_MHz": 7.44}, "Sc": {"Vzz_1e21_V_per_m2": -5.13, "asymmetry": 0.46, "isotope": "45Sc", "quadrupole_coupling_size_MHz": 27.3, "highest_NQR_line_MHz": 5.72}, "Ti1": {"Vzz_1e21_V_per_m2": 2.21, "asymmetry": 0.44, "isotope": "49Ti", "quadrupole_coupling_size_MHz": 13.2, "highest_NQR_line_MHz": 2.78}, "Ti2": {"Vzz_1e21_V_per_m2": 0.34, "asymmetry": 0.43, "isotope": "49Ti", "quadrupole_coupling_size_MHz": 2.04, "highest_NQR_line_MHz": 0.428}, "O1": {"Vzz_1e21_V_per_m2": 6.28, "asymmetry": 0.45, "isotope": "17O", "quadrupole_coupling_size_MHz": 3.89, "highest_NQR_line_MHz": 1.12}, "O2": {"Vzz_1e21_V_per_m2": 2.77, "asymmetry": 0.01, "isotope": "17O", "quadrupole_coupling_size_MHz": 1.71, "highest_NQR_line_MHz": 0.514}, "O3": {"Vzz_1e21_V_per_m2": -2.62, "asymmetry": 0.39, "isotope": "17O", "quadrupole_coupling_size_MHz": 1.62, "highest_NQR_line_MHz": 0.474}, "O4": {"Vzz_1e21_V_per_m2": 2.86, "asymmetry": 0.02, "isotope": "17O", "quadrupole_coupling_size_MHz": 1.77, "highest_NQR_line_MHz": 0.531}, "O5": {"Vzz_1e21_V_per_m2": -1.3, "asymmetry": 0.74, "isotope": "17O", "quadrupole_coupling_size_MHz": 0.803, "highest_NQR_line_MHz": 0.222}, "O6": {"Vzz_1e21_V_per_m2": 2.29, "asymmetry": 0.13, "isotope": "17O", "quadrupole_coupling_size_MHz": 1.42, "highest_NQR_line_MHz": 0.423}}}, "structure": {"cell": {"a": 5.685, "b": 28.191, "c": 4.002}, "sites": [["Ba", "4i", 0, 0.2001, 0], ["Ba", "4i", 0, 0.3998, 0], ["Bi", "2a", 0, 0, 0], ["Sc", "2c", 0.5, 0, 0.5], ["Ti", "4j", 0, 0.0996, 0.5], ["Ti", "4j", 0, 0.3, 0.5], ["O", "2b", 0.5, 0, 0], ["O", "4f", 0.25, 0.25, 0.5], ["O", "4i", 0, 0.0979, 0], ["O", "4i", 0, 0.2999, 0], ["O", "8q", 0.2292, 0.0499, 0.5], ["O", "8q", 0.2476, 0.35, 0.5]], "relaxed_in": "r²SCAN", "starting_structure": "a calculated one from the Alexandria database"}, "ground_state": {"method": "r²SCAN", "program": "dft", "energy_above_hull_meV_per_atom": 55, "magnetic_order": "none"}, "notes_on_the_results": {"notes": ["By Löwdin's projections, Bi's p orbital along the axis of Vzz holds 0.51 electrons, and the two across it 0.49 each on average. These counts move charge from anions to cations, so they compare only between sites with like neighbours, and to about 0.03 electron. In our tests an imbalance of under 0.2 electron followed the gradient poorly.", "The remaining notes are on the crystal's structure and ground state.", "Without spin–orbit coupling, a wide gap in r²SCAN of an oxide of Bi is typically within about 10% of the measured edge of absorption."]}, "run_times": {"this_property": ["r²SCAN single point with electric field gradients (25 atoms, 112 k-points, 800 eV cutoff): 96 s on 4 vCPUs (AMD EPYC).", "r²SCAN single point (25 atoms, 112 k-points): 45 s on 4 vCPUs (AMD EPYC).", "Together these used 9.4 vCPU-minutes."]}}